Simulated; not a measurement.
{"series": "Ions by the loss of NtBu from Nb(NtBu)Brₙ, in the gas", "what_changes": "the number of Br ligands, n", "about": "These values are gathered from the members' own records, and the series may have further members that aren't given here. A pair of members is compared in the methods that have both. The methods disagree on it if two put it in opposite orders, each by more than any stated margin, and it's otherwise too close to tell if one is within that margin. Signs are counted likewise. A percentage is null where the mean size is within the margin. Agreement between methods doesn't show that they're right.", "quantities": [{"quantity": "the threshold at 0 K of dissociative attachment, with the electron on what is lost, in eV", "methods_and_checks": ["A threshold is the least energy that an electron has to bring for the parts at rest, with no barrier or resonance calculated, and a negative one means that the step gives out energy. Single points in PySCF, in a triple-zeta basis with diffuse functions (quadruple zeta for CCSD(T)), on ωB97X-D3(BJ) structures, with a shared spin–orbit shift and, unless the value is vertical, zero-point energy. A member may never have been made. Each ion has the lowest form that any start reached. Other isomers weren't searched for, and may lie lower. Thresholds of attachment aren't checked against measurements."], "members": [{"member": "e⁻ + Nb(NtBu) → Nb + NtBu⁻", "note": "ωB97M-V is 0.45 eV from CCSD(T) for this value, so the main value is unsure.", "ωB97M-V": 4.76, "PBE0-D3(BJ)": 4.89, "r²SCAN-D4": 4.8, "B2GP-PLYP-D3(BJ)": 5.35, "CCSD(T)": 5.21}, {"member": "e⁻ + Nb(NtBu)Br → NbBr + NtBu⁻", "note": "ωB97M-V is 0.42 eV from CCSD(T) for this value, so the main value is unsure.", "ωB97M-V": 5.03, "PBE0-D3(BJ)": 5.07, "r²SCAN-D4": 5.01, "B2GP-PLYP-D3(BJ)": 5.57, "CCSD(T)": 5.45}, {"member": "e⁻ + Nb(NtBu)Br2 → NbBr2 + NtBu⁻", "ωB97M-V": 5.02, "PBE0-D3(BJ)": 5.05, "r²SCAN-D4": 5.03, "B2GP-PLYP-D3(BJ)": 5.55}, {"member": "e⁻ + Nb(NtBu)Br3 → NbBr3 + NtBu⁻", "note": "The double hybrid lies 0.65 eV outside the other functionals' range for this value. Either side may be wrong, as where one determinant describes a species badly.", "ωB97M-V": 5.19, "PBE0-D3(BJ)": 5.31, "r²SCAN-D4": 5.29, "B2GP-PLYP-D3(BJ)": 5.95}], "agreement": {"margin": 0.05, "all methods": {"on_each_member's_sign": {"agree": 4, "disagree": 0}, "on_each_pair's_order": {"agree": 5, "disagree": 0, "too_close_to_tell": 1}}, "PBE0-D3(BJ) against ωB97M-V": {"on_each_member's_sign": {"agree": 4, "disagree": 0}, "on_each_pair's_order": {"agree": 5, "disagree": 0, "too_close_to_tell": 1}, "mean_difference": 0.08, "mean_absolute_difference_as_percent_of_the_mean_size": 1.6, "mean_absolute_difference_in_changes_between_members_as_percent_of_their_mean_size": 29.2}, "r²SCAN-D4 against ωB97M-V": {"on_each_member's_sign": {"agree": 4, "disagree": 0}, "on_each_pair's_order": {"agree": 5, "disagree": 0, "too_close_to_tell": 1}, "mean_difference": 0.0325, "mean_absolute_difference_as_percent_of_the_mean_size": 0.9, "mean_absolute_difference_in_changes_between_members_as_percent_of_their_mean_size": 30.0}, "B2GP-PLYP-D3(BJ) against ωB97M-V": {"on_each_member's_sign": {"agree": 4, "disagree": 0}, "on_each_pair's_order": {"agree": 5, "disagree": 0, "too_close_to_tell": 1}, "mean_difference": 0.605, "mean_absolute_difference_as_percent_of_the_mean_size": 12.1, "mean_absolute_difference_in_changes_between_members_as_percent_of_their_mean_size": 56.9}, "CCSD(T) against ωB97M-V": {"on_each_member's_sign": {"agree": 2, "disagree": 0}, "on_each_pair's_order": {"agree": 1, "disagree": 0}, "mean_difference": 0.435, "mean_absolute_difference_as_percent_of_the_mean_size": 8.9, "mean_absolute_difference_in_changes_between_members_as_percent_of_their_mean_size": 11.1}}}, {"quantity": "the threshold at 0 K of dissociative ionisation, in eV", "methods_and_checks": ["A threshold is the least energy that an electron has to bring for the parts at rest, with no barrier or resonance calculated, and a negative one means that the step gives out energy. Single points in PySCF, in a triple-zeta basis with diffuse functions (quadruple zeta for CCSD(T)), on ωB97X-D3(BJ) structures, with a shared spin–orbit shift and, unless the value is vertical, zero-point energy. A member may never have been made. Each ion has the lowest form that any start reached. Other isomers weren't searched for, and may lie lower. The check that follows covers only the members that are marked as within it. On 16 measured thresholds of dissociative ionisation (of halomethanes, three hydrides and three carbonyls), ωB97M-V is off by a mean of 0.25 eV (2.1%), which passes the limit of 3% that was set beforehand, as do its trends."], "members": [{"member": "e⁻ + Nb(NtBu) → Nb⁺ + NtBu + 2 e⁻", "note": "ωB97M-V is 0.67 eV from CCSD(T) for this value, so the main value is unsure. CCSD(T) is unsure, since its triples move it by 0.75 eV for this value. Its own record has more doubts.", "ωB97M-V": 11.63, "PBE0-D3(BJ)": 11.97, "r²SCAN-D4": 12.16, "B2GP-PLYP-D3(BJ)": 12.25, "CCSD(T)": 12.3}, {"member": "e⁻ + Nb(NtBu)Br → NbBr⁺ + NtBu + 2 e⁻", "note": "ωB97M-V is 0.42 eV from CCSD(T) for this value, so the main value is unsure.", "ωB97M-V": 12.43, "PBE0-D3(BJ)": 12.45, "r²SCAN-D4": 12.51, "B2GP-PLYP-D3(BJ)": 12.85, "CCSD(T)": 12.85}, {"member": "e⁻ + Nb(NtBu)Br2 → NbBr2⁺ + NtBu + 2 e⁻", "ωB97M-V": 13.22, "PBE0-D3(BJ)": 13.13, "r²SCAN-D4": 13.14, "B2GP-PLYP-D3(BJ)": 13.62}, {"member": "e⁻ + Nb(NtBu)Br3 → NbBr3⁺ + NtBu + 2 e⁻", "ωB97M-V": 13.38, "PBE0-D3(BJ)": 13.26, "r²SCAN-D4": 13.19, "B2GP-PLYP-D3(BJ)": 13.78}], "agreement": {"margin": 0.05, "all methods": {"on_each_member's_sign": {"agree": 4, "disagree": 0}, "on_each_pair's_order": {"agree": 5, "disagree": 0, "too_close_to_tell": 1}}, "PBE0-D3(BJ) against ωB97M-V": {"on_each_member's_sign": {"agree": 4, "disagree": 0}, "on_each_pair's_order": {"agree": 6, "disagree": 0}, "mean_difference": 0.0375, "mean_absolute_difference_as_percent_of_the_mean_size": 1.1, "mean_absolute_difference_in_changes_between_members_as_percent_of_their_mean_size": 24.7}, "r²SCAN-D4 against ωB97M-V": {"on_each_member's_sign": {"agree": 4, "disagree": 0}, "on_each_pair's_order": {"agree": 5, "disagree": 0, "too_close_to_tell": 1}, "mean_difference": 0.085, "mean_absolute_difference_as_percent_of_the_mean_size": 1.7, "mean_absolute_difference_in_changes_between_members_as_percent_of_their_mean_size": 38.4}, "B2GP-PLYP-D3(BJ) against ωB97M-V": {"on_each_member's_sign": {"agree": 4, "disagree": 0}, "on_each_pair's_order": {"agree": 6, "disagree": 0}, "mean_difference": 0.46, "mean_absolute_difference_as_percent_of_the_mean_size": 3.6, "mean_absolute_difference_in_changes_between_members_as_percent_of_their_mean_size": 11.3}, "CCSD(T) against ωB97M-V": {"on_each_member's_sign": {"agree": 2, "disagree": 0}, "on_each_pair's_order": {"agree": 1, "disagree": 0}, "mean_difference": 0.545, "mean_absolute_difference_as_percent_of_the_mean_size": 4.5, "mean_absolute_difference_in_changes_between_members_as_percent_of_their_mean_size": 31.3}}}, {"quantity": "the threshold at 0 K of dissociative attachment, with the electron on what remains, in eV", "methods_and_checks": ["A threshold is the least energy that an electron has to bring for the parts at rest, with no barrier or resonance calculated, and a negative one means that the step gives out energy. Single points in PySCF, in a triple-zeta basis with diffuse functions (quadruple zeta for CCSD(T)), on ωB97X-D3(BJ) structures, with a shared spin–orbit shift and, unless the value is vertical, zero-point energy. A member may never have been made. Each ion has the lowest form that any start reached. Other isomers weren't searched for, and may lie lower. Thresholds of attachment aren't checked against measurements."], "members": [{"member": "e⁻ + Nb(NtBu) → Nb⁻ + NtBu", "note": "One determinant may give only part of the spin–orbit lowering of the free Nb⁻, so thresholds that produce it may be too high.", "ωB97M-V": 4.34, "PBE0-D3(BJ)": 4.6, "r²SCAN-D4": 4.61, "B2GP-PLYP-D3(BJ)": 4.91, "CCSD(T)": 4.68}, {"member": "e⁻ + Nb(NtBu)Br → NbBr⁻ + NtBu", "note": "ωB97M-V is 0.40 eV from CCSD(T) for this value, so the main value is unsure. CCSD(T) is unsure, since its triples move it by 0.62 eV for this value. Its own record has more doubts.", "ωB97M-V": 4.19, "PBE0-D3(BJ)": 4.07, "r²SCAN-D4": 4.04, "B2GP-PLYP-D3(BJ)": 4.76, "CCSD(T)": 4.59}, {"member": "e⁻ + Nb(NtBu)Br2 → NbBr2⁻ + NtBu", "note": "The triplet of NbBr2⁻ lies too close to its quintet to be sure of its spin.", "ωB97M-V": 3.64, "PBE0-D3(BJ)": 3.56, "r²SCAN-D4": 3.66, "B2GP-PLYP-D3(BJ)": 4.23}, {"member": "e⁻ + Nb(NtBu)Br3 → NbBr3⁻ + NtBu", "ωB97M-V": 3.08, "PBE0-D3(BJ)": 3.22, "r²SCAN-D4": 3.39, "B2GP-PLYP-D3(BJ)": 3.99}], "agreement": {"margin": 0.05, "all methods": {"on_each_member's_sign": {"agree": 4, "disagree": 0}, "on_each_pair's_order": {"agree": 6, "disagree": 0}}, "PBE0-D3(BJ) against ωB97M-V": {"on_each_member's_sign": {"agree": 4, "disagree": 0}, "on_each_pair's_order": {"agree": 6, "disagree": 0}, "mean_difference": 0.05, "mean_absolute_difference_as_percent_of_the_mean_size": 3.9, "mean_absolute_difference_in_changes_between_members_as_percent_of_their_mean_size": 31.4}, "r²SCAN-D4 against ωB97M-V": {"on_each_member's_sign": {"agree": 4, "disagree": 0}, "on_each_pair's_order": {"agree": 6, "disagree": 0}, "mean_difference": 0.113, "mean_absolute_difference_as_percent_of_the_mean_size": 4.9, "mean_absolute_difference_in_changes_between_members_as_percent_of_their_mean_size": 37.6}, "B2GP-PLYP-D3(BJ) against ωB97M-V": {"on_each_member's_sign": {"agree": 4, "disagree": 0}, "on_each_pair's_order": {"agree": 6, "disagree": 0}, "mean_difference": 0.66, "mean_absolute_difference_as_percent_of_the_mean_size": 17.3, "mean_absolute_difference_in_changes_between_members_as_percent_of_their_mean_size": 24.0}, "CCSD(T) against ωB97M-V": {"on_each_member's_sign": {"agree": 2, "disagree": 0}, "on_each_pair's_order": {"agree": 1, "disagree": 0}, "mean_difference": 0.37, "mean_absolute_difference_as_percent_of_the_mean_size": 8.7, "mean_absolute_difference_in_changes_between_members_as_percent_of_their_mean_size": 40.0}}}]}